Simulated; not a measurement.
{"formula": "CdIn2S4", "space_group": "Fd-3m", "property": "the electronic and static permittivities, Born charges and optical vibrations at Γ", "method": {"name": "the dielectric response, starting from the crystal as relaxed in r²SCAN+rVV10", "program": "our DFT code", "run_in": "r²SCAN+rVV10", "as_run": ["Our DFT code calculated the response to a field by perturbation theory in r²SCAN, and the vibrations at Γ from displacements in r²SCAN+rVV10, for the relaxed crystal."], "by_quantity": ["birefringence: r²SCAN, of the electrons alone, at long wavelengths; in size", "electronic permittivity: r²SCAN", "refractive index: r²SCAN, of the electrons alone, at long wavelengths"], "in_general": "Perturbation theory gives the electronic permittivity and, except in most magnets, the Born charges. Where it can't take the ground state's functional, another stands in. Harmonic vibrations give the ions' part. Against measurements, r²SCAN's electronic permittivity was typically 5% off (HSE06's 2%), at worst 31% high or 66% low, and the top frequency 3%. Across 120 crystals, r²SCAN's static permittivity was typically 4% off below 20, and 21% above. Our DFT code gives the electrons' response and force constants. A repeat uses VASP. Our own scripts take slopes where runs give only forces or Berry phases, impose symmetry and sum rules, find the modes, and apply Gonze and Lee's formulas.", "caveats": ["It is calculated as a normal spinel, with all the Cd on the tetrahedral sites. Real samples can be partly inverted."]}, "notes": ["Our DFT code calculated the response to a field by perturbation theory in r²SCAN, and the vibrations at Γ from displacements in r²SCAN+rVV10, for the relaxed crystal."], "values": {"electronic_permittivity": "6.35 (in r²SCAN)", "static_permittivity": 12.3, "refractive_index": "2.519 (in r²SCAN)", "birefringence": "0 (in r²SCAN)", "lowest_optical_vibration_at_Γ_in_cm⁻¹": 53, "highest_vibration_at_Γ_without_the_longitudinal_shift_in_cm⁻¹": 364, "highest_vibration_at_Γ_with_the_longitudinal_shift_in_cm⁻¹": 364}, "structure": {"origin_choice": 2, "cell": {"a": 10.872}, "sites": [["Cd", "8a", 0.125, 0.125, 0.125], ["In", "16d", 0.5, 0.5, 0.5], ["S", "32e", 0.2593, 0.2593, 0.2593]], "relaxed_in": "r²SCAN+rVV10", "starting_structure": "a measured one from the Crystallography Open Database"}, "notes_on_the_results": {"notes": ["Electronic permittivity ε∞, with the ions held: 6.35. Well below the gap and above the vibrations, the mean gives a refractive index of 2.519.", "Born charges in e, as means over directions: Cd +2.49, In +3.42 (principal values +2.99, +2.99 and +4.28), S −2.33 (principal values −2.76, −2.12 and −2.12).", "Static permittivity, with the ions free and the cell held: 12.3. Of the 5.98 that the ions add to the mean, 4.82 comes from the vibration at 215 cm⁻¹ (kinetic energy 69% S and 31% In) and 0.63 from that at 305 cm⁻¹ (87% S). The lowest vibration that adds 0.1 or more is at 69 cm⁻¹ (45% Cd, 41% In and 14% S), and adds 0.19. The polar vibrations' mean frequency, weighted by what each adds and taken over inverse squares, is 193 cm⁻¹.", "Optical vibrations at Γ, without the longitudinal shift, in cm⁻¹: 53 (×3), 69* (×3), 82 (×2), 92 (×3), 173* (×3), 176 (×3), 188 (×2), 189, 215* (×3), 230 (×3), 244 (×3), 279 (×2), 305* (×3), 307 (×3), 361, 364. Those marked * are infrared-active. The lowest one's kinetic energy is 86% In and 14% S, and the highest one's 100% S. With the field that a long polar wave brings, the polar vibrations reach 337 cm⁻¹ at most, so the highest frequency is still the 364 of one that isn't polar."]}, "run_times": {"this_calculation": ["Our DFT code, r²SCAN+rVV10 finite-difference Γ-point phonons with their ground state (14 atoms, 4×4×4 k-mesh): 54 s on 16 vCPUs (AMD EPYC).", "Our DFT code, r²SCAN DFPT permittivity and Born charges with their ground state (14 atoms, 4×4×4 k-mesh, 8×8×8 k-mesh for the field's response in a reduced basis): 2.3 min on 16 vCPUs (AMD EPYC).", "Together these used 51 vCPU-minutes."]}}